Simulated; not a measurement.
{"formula": "SrTiN2", "space_group": "P4/nmm", "property": "point defect", "of": {"defect": "Al on Ti's site"}, "method": {"name": "HSE06 supercell at one k-point, with the atoms held where r²SCAN left them after a search in PBEsol, and corrected for its size", "program": "VASP 6.6.1, with our DFT code for the band gap and the permittivities, and pydefect 0.10.1 for the correction", "known_error": "Only two deep acceptors' levels were checked, which were 0.06 and 0.13 eV deeper than measured; it binds localised holes less deeply than our study in r²SCAN, by up to 2 eV in the widest gaps."}, "notes": ["Charges from +1 to −1 were calculated, in a supercell of 64 atoms whose images lie 10.9 Å apart. There, at one mean-value k-point, away from Γ, VASP relaxed ten defect structures with PBEsol, and then, with r²SCAN, the best at each charge that the defect held. A relaxation stops, often at its first step in the second functional, once it is predicted to gain under 4 meV more in the first or 8 meV in the second, and that gain is counted. One that runs out of steps may have up to 50 meV left. The size correction (after Kumagai and Oba) uses a static permittivity of 19 to 28 by axis.", "Only the nearest neighbours are listed, so longer bonds may be left out.", "The remaining notes are on the crystal's structure and ground state.", "The gap in r²SCAN is typically 20 to 30% too narrow, by our tests."], "structure": {"origin_choice": 2, "cell": {"a": 3.879, "c": 7.706}, "sites": [["Sr", "2c", 0.25, 0.25, 0.3382], ["Ti", "2c", 0.25, 0.25, 0.9133], ["N", "2a", 0.75, 0.25, 0], ["N", "2c", 0.25, 0.25, 0.6765]], "relaxed_in": "r²SCAN", "starting_structure": "a calculated one from the Materials Project"}, "values": {"host_band_gap_eV": 1.96, "stable_charges": [0, -1], "further_charges_may_be_stable": true, "transition_levels": [{"charges": "0/-1", "above_valence_band_eV": 0.51, "below_conduction_band_eV": 1.45}]}, "ground_state": {"method": "r²SCAN", "program": "our DFT code", "energy_above_hull_meV_per_atom": 0, "magnetic_order": "none"}, "notes_on_the_results": {"notes": ["VASP then ran HSE06 on two of the defect's structures and on the perfect cell, with the atoms held. Those are the states that were stable in r²SCAN or might become so, and the hybrid hasn't tested any other charge. The valence-band top is the perfect cell's highest level, moved by r²SCAN's step from its k-point to the true top, and the gap of 2.0 eV is HSE06's by our DFT code.", "As the Fermi level rises through the gap, the defect's charge goes from 0 to −1. (0/−1) lies 0.51 eV above the valence-band top and 1.45 eV below the conduction-band bottom. No positive state was found to be stable in the gap (but no starting structure put a second hole into the first one's distortion).", "Counting from the valence-band top, the study from r²SCAN's energies, in the same gap, has (0/−1) at 0.50 eV. That study's energy at a charge of 0 isn't plain r²SCAN's, whose self-interaction tends to spread a carrier. The trapped hole's energy is taken from its orbital, as calculated in the same structure without that carrier.", "At a charge of −1, it has 5 N at 1.87 to 2.03 Å, where Ti had 5 N at 1.82 to 2.05 Å. At a charge of 0, with one unpaired electron and 69% of the atoms' spin on one N, it has 5 N at 1.94 to 2.00 Å, where Ti had 5 N at 1.82 to 2.05 Å.", "With self-interaction taken out, the study in r²SCAN traps a hole 0.50 eV from the valence-band top, at a charge of 0. Methods can differ by half an eV or more on such a carrier, even on one structure."]}, "run_times": {"this_property": ["Our DFT code, r²SCAN single point (8 atoms, 72 k-points): 4 s on 4 vCPUs (AMD EPYC).", "Our DFT code, HSE06 single point with band energies (8 atoms, 128 k-points, bands at 4 k-points): 36 s on 16 vCPUs (Intel Xeon).", "Our DFT code, r²SCAN single point with band energies (8 atoms, 216 k-points, bands at 4 k-points): 6 s on 4 vCPUs (Intel Xeon 6975P-C).", "Our DFT code, r²SCAN DFPT Γ-point phonons, permittivity and Born charges with their ground state (8 atoms, 192 k-points, further k-points of its own for the field's response): 53 s on 4 vCPUs (Intel Xeon 6975P-C).", "pydefect, finite-size charge corrections, 14 runs: 2 to 3 s each on 4 vCPUs, summing to 30 s.", "Its runs, timed or not, include those on the perfect crystal, and the semilocal search for the defect's structures."]}}